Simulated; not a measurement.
{"formula": "BaAl4S7", "space_group": "Pmn2_1", "property": "point defect", "of": {"defect": "Al on S's site", "site": ["S", "4b", 0.2511, 0.1672, 0.0286]}, "method": {"name": "HSE06 supercell at one k-point, with the atoms held where r²SCAN left them after a search in PBEsol, and corrected for its size", "program": "VASP 6.6.1, with our DFT code for the band gap and the permittivities, and pydefect 0.10.1 for the correction", "known_error": "This sort of defect wasn't checked systematically, but donors' levels deeper than 0.1 eV were 0.3 eV from measured ones on average, and anion vacancies' 0.5 eV."}, "notes": ["The remaining notes are on the crystal's structure and ground state.", "The gap in r²SCAN is typically 20 to 30% too narrow, by our tests."], "caution": "Some of these results are doubtful; see the notes after them.", "structure": {"cell": {"a": 14.908, "b": 6.253, "c": 5.924}, "sites": [["Ba", "2a", 0, 0.1566, 0], ["Al", "4b", 0.1194, 0.6711, 0.4009], ["Al", "4b", 0.2479, 0.1848, 0.4179], ["S", "2a", 0, 0.856, 0.5152], ["S", "4b", 0.1168, 0.3283, 0.5058], ["S", "4b", 0.1193, 0.6939, 0.0232], ["S", "4b", 0.2511, 0.1672, 0.0286]], "relaxed_in": "r²SCAN", "starting_structure": "a measured one from the Crystallography Open Database"}, "values": {"host_band_gap_eV": 4.15, "stable_charges": [3, 1, -1, -3], "further_charges_may_be_stable": true, "transition_levels": [{"charges": "+3/+1", "above_valence_band_eV": 1.5, "below_conduction_band_eV": 2.65}, {"charges": "+1/-1", "above_valence_band_eV": 2.45, "below_conduction_band_eV": 1.7}, {"charges": "-1/-3", "above_valence_band_eV": 3.53, "below_conduction_band_eV": 0.62}]}, "ground_state": {"method": "r²SCAN", "program": "our DFT code", "energy_above_hull_meV_per_atom": 0, "magnetic_order": "none"}, "notes_on_the_results": {"notes": ["Charges from +3 to −3 were calculated, in a supercell of 96 atoms whose images lie 12.5 Å apart. There, at one mean-value k-point, away from Γ, VASP relaxed 22 defect structures with PBEsol, and then, with r²SCAN, the best at each charge that the defect held. A relaxation stops, often at its first step in the second functional, once it is predicted to gain under 4 meV more in the first or 8 meV in the second, and that gain is counted. One that runs out of steps may have up to 50 meV left. The size correction (after Kumagai and Oba) uses a static permittivity of 11.4 to 14.5 by axis. Of three sites it is on the one that is lowest at a charge of −3, by 1.05 and 2.02 eV in PBEsol. Its other charges were started only there, and on another site its levels may differ. Of the four sites that S has, only three were calculated.", "VASP then ran HSE06 on seven of the defect's structures and on the perfect cell, with the atoms held. Those are the states that were stable in r²SCAN or might become so, and the hybrid hasn't tested any other charge. The valence-band top is the perfect cell's highest level, moved by r²SCAN's step from its k-point to the true top, and the gap of 4.2 eV is HSE06's by our DFT code.", "As the Fermi level rises through the gap, the defect's charge seems to go from +3 to +1, then −1, then −3. (+3/+1) lies 1.50 eV above the valence-band top and 2.65 eV below the conduction-band bottom. It takes more than one electron at once (negative U), and there the charge +2 lies 0.19 eV higher. (+1/−1) lies 2.45 eV above the valence-band top and 1.70 eV below the conduction-band bottom. It takes more than one electron at once, but there the charge 0 lies 0.05 eV higher, so near that a negative U isn't shown. (−1/−3) lies 3.53 eV above the valence-band top and 0.62 eV below the conduction-band bottom. It takes more than one electron at once, but there the charge −2 lies 0.06 eV higher, so near that a negative U isn't shown.", "Counting from the valence-band top, the study from r²SCAN's energies, in the same gap, has (+3/+1) at 1.53 eV; (+1/0) at 2.44 eV; (0/−1) at 2.50 eV; (−1/−2) at 3.48 eV; (−2/−3) at 3.56 eV.", "At a charge of −3, it has 5 Al at 2.45 to 3.09 Å and 1 Ba at 3.38 Å, where S had 3 Al at 2.30 Å, and lies 0.8 Å off the site, and one Al atom has moved 1.0 Å towards the defect's site. At a charge of −1, it has 3 Al at 2.46 to 2.55 Å and 1 S at 2.46 Å, where S had 3 Al at 2.30 Å, and lies 0.6 Å off the site, and one S atom has moved 0.8 Å towards the defect's site. At a charge of +1, it has 2 S at 2.40 to 2.46 Å and 3 Al at 2.43 to 2.70 Å, where S had 3 Al at 2.30 Å, and lies 0.7 Å off the site, and one S atom has moved 1.4 Å towards the defect's site. At a charge of +3, it has 3 S at 2.36 to 2.54 Å and 1 Al at 2.63 Å, where S had 3 Al at 2.30 Å (of which 2 Al are now 3.69 to 3.74 Å away), and lies 1.4 Å off the site, and one Al atom has moved 0.9 Å away from the defect's site.", "No charge more positive than +3 was calculated, though it may reach one, so a level may be missing. Only the nearest neighbours are listed, so longer bonds may be left out.", "The study in r²SCAN has these doubts, which the hybrid hasn't tested. A separate search, for the crystal's doping limits, found this defect lower, with a formation energy at the valence-band top of −2.99 eV at a charge of +6, −3.93 eV at +5, −2.67 eV at +4, −2.75 eV at +3 and −1.32 eV at +2, though perhaps on another site. So a stable charge or a level may be missing or wrong here.", "HSE06 often makes so wide a gap too narrow, by a few tenths of an eV or, in the widest, by over 2 eV, so levels may lie further from one edge or both than is given, and one just inside the true gap may be missed."]}, "run_times": {"this_property": ["Our DFT code, r²SCAN single point (24 atoms, 18 k-points): 18 s on 4 vCPUs (AMD EPYC).", "Our DFT code, HSE06 single point with band energies (24 atoms, 12 k-points, bands at 3 k-points): 92 s on 16 vCPUs (AMD EPYC).", "Our DFT code, r²SCAN single point with band energies (24 atoms, 36 k-points, bands at 4 k-points): 26 s on 4 vCPUs (AMD EPYC).", "Our DFT code, r²SCAN DFPT Γ-point phonons, permittivity and Born charges with their ground state (24 atoms, 18 k-points, further k-points of its own for the field's response): 72 s on 16 vCPUs (AMD EPYC).", "Our DFT code, r²SCAN DFPT Γ-point phonons with their ground state (24 atoms, 72 k-points): 2.1 min on 16 vCPUs (AMD EPYC).", "pydefect, finite-size charge corrections, 31 runs: 2 to 3 s each on 4 vCPUs, summing to 87 s.", "Its runs, timed or not, include those on the perfect crystal, and the semilocal search for the defect's structures."]}}